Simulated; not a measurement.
{"formula": "La2GaSbO7", "space_group": "Imma", "property": "spin–orbit splittings at the band edges", "method": {"name": "r²SCAN with spin–orbit coupling", "program": "dft", "known_error": "In our tests on 11 semiconductors with no atom heavier than tellurium, r²SCAN's split-off energies were typically 5% under the measured ones (in Carrier and Wei, arXiv:cond-mat/0403409), while its gaps are usually too narrow, and its spin splittings have had only one test against measurement (Sakano et al., arXiv:1205.3005)."}, "notes": ["The bands, and so the gap, were made self-consistent with spin–orbit coupling, with no atom moved.", "The crystal has an inversion, which with time reversal keeps every level twofold, so no band's spins are split.", "Coordinates of k are in the reciprocal axes of the conventional cell.", "The remaining notes are on the crystal's structure and ground state.", "The gap in r²SCAN is typically 20 to 30% too narrow, by our tests."], "structure": {"cell": {"a": 7.402, "b": 7.509, "c": 10.539}, "sites": [["La", "4a", 0, 0, 0], ["La", "4c", 0.25, 0.25, 0.25], ["Ga", "4d", 0.25, 0.25, 0.75], ["Sb", "4b", 0, 0, 0.5], ["O", "4e", 0, 0.25, 0.1258], ["O", "4e", 0, 0.25, 0.4267], ["O", "4e", 0, 0.25, 0.8265], ["O", "16j", 0.1969, 0.045, 0.6244]], "relaxed_in": "r²SCAN", "starting_structure": "a guess, made by putting other elements into another crystal's structure, and relaxing or resizing it with learned potentials"}, "values": {"r²SCAN_gap_without_the_coupling_eV": 2.96, "r²SCAN_gap_with_the_coupling_eV": 2.96, "valence_top_at": "near k = (0.5, 0, 0)", "conduction_bottom_at": "Γ", "valence_spin_splitting_meV": 0, "valence_spin_splitting_coefficient_α_eV_Å": 0, "conduction_spin_splitting_meV": 0, "conduction_spin_splitting_coefficient_α_eV_Å": 0}, "ground_state": {"method": "r²SCAN", "program": "dft", "energy_above_hull_meV_per_atom": 22, "magnetic_order": "none"}, "notes_on_the_results": {"notes": ["Without the coupling, neither edge is a threefold level that lies clear of the other bands, so no split-off energy is given."]}, "run_times": {"this_property": ["r²SCAN+SOC single point with band energies (22 atoms, 3×3×3 k-mesh, with a search for the band edges over many further k-points): 16 s on 16 vCPUs (AMD EPYC)."]}}